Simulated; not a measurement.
{"title": "On amorphous HfO₂ with 6.7 F per nm², one Hf atom takes 2 NH₃", "sort": "ligand addition", "process": "A model of a step in thermal atomic layer etching. Materials and reagents are varied systematically, so this pair needn't be a known or workable etch.", "surface": "amorphous HfO₂ with 6.7 F per nm². The reacting atom is one of the top Hf atoms, chosen for its bonds to F. As prepared it has 5 F and 1 O as neighbours, of which 1 F is terminal. But the starting surface here is a rebuilt form that a search found, 0.21 eV below the prepared one in r²SCAN+rVV10, in which the Hf atom has 5 F and 1 O as neighbours. An O and an F beside that atom have traded sites.", "notation": "Each energy is that of its equation's right side less the left, so it's negative where energy is released. What isn't in square brackets is a gas.", "series": [{"series": "On fluorides and fluorinated surfaces, a metal atom takes 2 NH₃", "what_changes": "the surface", "here": "amorphous HfO₂ with 6.7 F per nm²"}, {"series": "On surfaces of HfO₂ that end in a halide, a metal atom takes 2 NH₃", "what_changes": "the face or the site", "here": "amorphous HfO₂ with 6.7 F per nm²"}, {"series": "On amorphous HfO₂ with 6.7 F per nm², one Hf atom takes 2 of a neutral base", "what_changes": "the ligand", "here": "NH₃"}, {"series": "On amorphous HfO₂ with 6.7 F per nm², one Hf atom takes one NH₃ after another", "what_changes": "their number", "here": 2}], "method": {"slab": "The slab was cut from a glass that the learned potential PET-MAD-S 1.6 quenched from the melt, and that r²SCAN+rVV10 relaxed to zero stress. Its lower part is held, and carries three split water molecules. That potential placed the water, and annealed the slab, and r²SCAN+rVV10 then chose among several forms. The top's F atoms took the places of the hydroxyls from four split water molecules. For this record DFT relaxed all but the 49 held atoms of the slab's 97 (Hf₂₈H₆O₅₅F₈), in a periodic cell of 11.05 by 10.82 Å at 92° (1.19 nm²) that is 32.5 Å high.", "dft": "Plane-wave PAW DFT in our DFT code, with a cutoff of 570 eV (around which the plane waves fade out), the Γ point alone, Gaussian smearing of 0.02 eV and a dipole correction. Each gas is one molecule in a box, at the same cutoff. Structures were converged on r²SCAN+rVV10's own forces, to 0.03 eV/Å unless a doubt says otherwise, by our optimiser, in which a learned potential only chooses the next point. Each energy is then a single point with a search for lower electronic states, magnetic ones included. The values in HSE06-D3(BJ), rev-vdW-DF2, RPBE and ωB97M-V are such single points on r²SCAN+rVV10's structures, and not those methods' own minima or saddles. RPBE has no dispersion term, so can put a state that dispersion binds, as it does a large adsorbed molecule, far too high.", "search": "Each changed surface was searched with the potential PET-MAD-S 1.6, learned from r²SCAN without spin, with D3(BJ) added, in 192 to 528 relaxations from random starts, short hot dynamics, ligands placed anew and hops of anions. Only forms in which every ligand is whole and bonded to the reacting atom, and no other metal atom has moved by over 1.6 Å, were counted. Those counts include a deeper search, from new starts and with more moves of anions, for the surface with 2 NH₃ on its Hf atom and the surface without its Hf atom and 4 F. The vacancy was also searched without the limit on moves, which gained 0.1 eV at most. More starts were then made from these states' forms and their relatives' (with other ligands, or more or fewer, on this slab or a like one), and most were first relaxed and ranked with a second learned potential. Such a start led DFT to the given form of [the starting surface]. This record's counts and times leave out that ranking, and the starts that weren't kept. Molecules' shapes and spins were searched with the learned potential OrbMol-v2. DFT relaxed the lowest one or few of each, and its own lowest is given. A lower form may exist."}, "known_errors": ["This sort of step hasn't been checked against measurements on surfaces.", "A search with twice the effort and another seed led DFT to a form of one of the changed surfaces over 0.1 eV lower in 11 of 46 repeated cases (by up to 1.33 eV). Those repeats were made without any deeper search. On halides, slabs with 1.5 to 2.1 times the atoms changed 12 cases' energies by 0.076 eV on average (2.1% of their mean size), and by at most 0.22. VASP, on the same structures and where it found the same total moments, changed 26 cases' energies by 0.035 eV on average (1.3% of their mean size), and by at most 0.18. A finer k-mesh changed 24 cases' energies by 0.007 eV on average (0.2% of their mean size), and by at most 0.08.", "With two or more ligands on the atom, one search alone can miss a far lower form. ", "Molecules and crystals passed our check of the changes between like cases, against measured or tabulated enthalpies, which include the vibrations that these energies lack. r²SCAN+rVV10's mean errors, with their shares of the enthalpies' mean size, were 0.17 eV (5%) for 19 sublimations of halides, 0.10 eV (9%) for 13 gaseous dimers and adducts, 0.31 eV (33%) for 9 gas reactions that each exchange two to four F for Cl (half of it from InF₃ alone) and 0.33 eV (35%) for 4 reactions that form gaseous acetylacetonates. In the first two groups its values mostly lie above the enthalpies. On r²SCAN+rVV10's structures the four shares were 4, 8, 50 and 52% in HSE06-D3(BJ); 11, 10, 39 and 46% in rev-vdW-DF2; 43, 42, 41 and 53% in RPBE; 4, 5, 35 and 24% in ωB97M-V.", "Energies are electronic ones, extrapolated to no smearing, with no zero-point, thermal or entropy terms and no spin–orbit coupling. They hold for this slab and coverage, and the slab's size wasn't varied for this case.", "These are differences between minima. No barrier was calculated, nor any decomposition of the ligands, and each gas is the one written molecule, though some would condense or form larger ones."], "doubts": ["This is one patch of 1.2 nm² of one glass, whose sites differ from each other and from other patches'."], "values": [{"quantity": "energy to take up the last ligand", "definition": "[the surface with 1 NH₃ on its Hf atom] + NH₃ → [the surface with 2 NH₃ on its Hf atom]", "eV": {"r²SCAN+rVV10": -0.67, "HSE06-D3(BJ)": -0.77, "rev-vdW-DF2": -0.75, "RPBE": -0.91, "ωB97M-V": -0.64}, "agreement": "The 4 methods with dispersion agree on the sign, and span 0.13 eV, or 19% of r²SCAN+rVV10's value. RPBE, without dispersion, has the same sign as r²SCAN+rVV10."}, {"quantity": "energy for the atom to leave with its ligands", "definition": "[the surface with 2 NH₃ on its Hf atom] → [the surface without its Hf atom and 4 F] + HfF₄(NH₃)₂", "eV": {"r²SCAN+rVV10": 4.45, "HSE06-D3(BJ)": 4.29, "rev-vdW-DF2": 3.61, "RPBE": 1.55, "ωB97M-V": 4.57}, "agreement": "The 4 methods with dispersion agree on the sign, and span 0.96 eV, or 22% of r²SCAN+rVV10's value. RPBE, without dispersion, has the same sign as r²SCAN+rVV10."}, {"quantity": "energy for the atom to leave as its plain halide", "definition": "[the starting surface] → [the surface without its Hf atom and 4 F] + HfF₄", "eV": {"r²SCAN+rVV10": 4.53, "HSE06-D3(BJ)": 4.27, "rev-vdW-DF2": 3.63, "RPBE": 1.97, "ωB97M-V": 4.66}, "agreement": "The 4 methods with dispersion agree on the sign, and span 1.03 eV, or 23% of r²SCAN+rVV10's value. RPBE, without dispersion, has the same sign as r²SCAN+rVV10."}, {"quantity": "energy of the whole removal from this site", "definition": "[the starting surface] + 2 NH₃ → [the surface without its Hf atom and 4 F] + HfF₄(NH₃)₂", "eV": {"r²SCAN+rVV10": 2.49, "HSE06-D3(BJ)": 2.37, "rev-vdW-DF2": 1.85, "RPBE": 0.73, "ωB97M-V": 2.64}, "agreement": "The 4 methods with dispersion agree on the sign, and span 0.79 eV, or 32% of r²SCAN+rVV10's value. RPBE, without dispersion, has the same sign as r²SCAN+rVV10."}], "notes": ["In the search for the surface with 1 NH₃ on its Hf atom, the learned potential met a form 0.31 eV below its own lowest, in which a ligand was no longer bonded to the reacting atom, and which DFT didn't calculate. That form was passed over, so the state may be metastable.", "With 1 NH₃, 1 of the surface's own O has changed site. That state's energy includes this, on which the methods can differ much.", "In the search for the surface with 2 NH₃ on its Hf atom, the learned potential met a form 0.61 eV below its own lowest, in which a ligand was no longer bonded to the reacting atom, and which DFT didn't calculate. That form was passed over, so the state may be metastable.", "With 2 NH₃, 1 of the surface's own O has changed site. That state's energy includes this, on which the methods can differ much.", "Around the vacancy, 1 of the surface's own O has changed site. That state's energy includes this, on which the methods can differ much."], "states": {"about": "All of these are r²SCAN+rVV10's, unless a key names another method. An atom's number is its place in the cell, and a bonded neighbour is any atom within about 1.3 times the sum of the covalent radii. A slab's gap and edges are those of the whole thin slab at its k-points, surface states and underside included, so they aren't the material's own. Where a molecule has no bound empty level, its LUMO is a state of its box. The dipole is the whole cell's, and is positive where its positive end is on top. Numbers differ from state to state. Positions are those of the reacting atom, its ligands and their bonded neighbours, or of the atoms around a vacancy, with the vacuum along +z.", "each": [{"state": "the starting surface", "formula": "Hf₂₈H₆O₅₅F₈", "other_starts_relaxed_by_dft_lie_higher_by_eV": [0.21], "bonded_neighbours_Å": {"Hf55": "F97 1.88, F72 2.07, F94 2.12, F96 2.16, F95 2.20, O81 1.94"}, "bonds_that_tie_it_to_the_surface_Å": {"Hf55": [1.94, 2.07, 2.12, 2.16, 2.2]}, "bader_charges_e": {"Hf55": 2.83}, "gap_eV": {"r²SCAN+rVV10": 4.42, "HSE06-D3(BJ)": 5.53}, "band_edges_from_the_vacuum_eV": {"r²SCAN+rVV10": {"highest_filled": -7.47, "lowest_empty": -3.05}, "HSE06-D3(BJ)": {"highest_filled": -8.19, "lowest_empty": -2.66}}, "dipole_e_Å": -0.63, "positions_Å": "Hf55 4.42 5.08 17.03; F72 5.22 3.18 17.17; O81 6.02 6.02 16.47; F94 3.00 6.65 17.15; F95 2.74 3.65 16.98; F96 3.51 5.46 15.11; F97 4.49 5.29 18.90"}, {"state": "the surface with 1 NH₃ on its Hf atom", "formula": "Hf₂₈NH₉O₅₅F₈", "other_starts_relaxed_by_dft_lie_higher_by_eV": [0.0, 0.05, 0.06], "bonded_neighbours_Å": {"Hf55": "O81 1.99, O51 2.20, O44 2.33, F70 2.06, F97 2.10, F72 2.20, F95 2.27, N98 2.28"}, "bonds_that_tie_it_to_the_surface_Å": {"Hf55": [1.99, 2.06, 2.1, 2.2, 2.2, 2.27, 2.33]}, "ligands'_bonds_to_metal_atoms_Å": ["NH₃: N98–Hf55 2.28"], "rise_from_its_starting_place_Å": -1.02, "bader_charges_e": {"Hf55": 2.77, "N98": -1.19, "sum over the ligands": 0.14}, "gap_eV": {"r²SCAN+rVV10": 4.27, "HSE06-D3(BJ)": 5.38}, "dipole_e_Å": -0.08}, {"state": "the surface with 2 NH₃ on its Hf atom", "formula": "Hf₂₈N₂H₁₂O₅₅F₈", "other_starts_relaxed_by_dft_lie_higher_by_eV": [0.02, 0.03, 0.23], "bonded_neighbours_Å": {"Hf55": "F70 1.94, F97 2.07, F94 2.22, O81 2.02, O51 2.15, N102 2.31, N98 2.36"}, "bonds_that_tie_it_to_the_surface_Å": {"Hf55": [2.02, 2.07, 2.15, 2.22]}, "ligands'_bonds_to_metal_atoms_Å": ["NH₃: N98–Hf55 2.36", "NH₃: N102–Hf55 2.31"], "rise_from_its_starting_place_Å": -0.44, "bader_charges_e": {"Hf55": 2.75, "N98": -1.17, "N102": -1.22, "sum over the ligands": 0.21}, "gap_eV": {"r²SCAN+rVV10": 4.22, "HSE06-D3(BJ)": 5.34}, "band_edges_from_the_vacuum_eV": {"r²SCAN+rVV10": {"highest_filled": -5.97, "lowest_empty": -1.75}, "HSE06-D3(BJ)": {"highest_filled": -6.69, "lowest_empty": -1.36}}, "dipole_e_Å": 0.22, "positions_Å": "O51 3.79 2.86 15.96; Hf55 4.39 4.83 16.59; F70 6.13 3.99 16.80; O81 3.23 5.10 14.96; F94 3.01 6.50 17.09; F97 5.49 6.38 15.76; N98 5.24 5.95 18.48; H99 6.07 6.46 18.16; H100 5.56 5.33 19.22; H101 4.60 6.62 18.88; N102 3.28 3.92 18.40; H103 3.86 3.12 18.70; H104 2.38 3.51 18.12; H105 3.12 4.52 19.19"}, {"state": "NH₃", "formula": "NH₃", "bader_charges_e": {"N1": -1.05}}, {"state": "the surface without its Hf atom and 4 F", "formula": "Hf₂₇H₆O₅₅F₄", "other_starts_relaxed_by_dft_lie_higher_by_eV": [0.21, 0.35, 0.42], "bonded_neighbours_Å": {"F92": "Hf82 1.91", "Hf82": "F92 1.91, O81 1.96, O67 1.99, O76 2.11, O54 2.18", "Hf77": "O23 2.00, O51 2.01, O73 2.07, O76 2.15, O53 2.24, O64 2.26", "Hf72": "O23 1.98, O57 1.99, O51 2.07, O65 2.08, F80 2.23, F75 2.34", "Hf70": "F69 1.89, O55 2.01, O78 2.05, O60 2.07, O66 2.11", "Hf24": "O44 2.00, O64 2.01, O25 2.02, O51 2.08, O10 2.11, O79 2.23", "O79": "Hf48 1.99, Hf38 2.20, Hf24 2.23", "Hf38": "O34 1.99, O29 2.05, O10 2.09, O55 2.13, O79 2.20, O83 2.29, O44 2.34"}, "gap_eV": {"r²SCAN+rVV10": 4.35, "HSE06-D3(BJ)": 5.45}, "dipole_e_Å": -0.44, "positions_Å": "Hf24 4.00 3.95 12.77; Hf38 6.21 5.76 11.69; Hf70 7.59 6.55 15.21; Hf72 4.60 1.57 15.97; Hf77 2.01 3.12 15.26; O79 4.14 6.14 12.36; Hf82 1.89 7.03 15.51; F92 3.17 6.84 16.91"}, {"state": "HfF₄(NH₃)₂", "formula": "HfN₂H₆F₄", "bonded_neighbours_Å": {"Hf1": "F5 1.92, F4 1.92, F2 1.95, F3 1.95, N10 2.41, N6 2.41"}, "bader_charges_e": {"Hf1": 2.8, "F2": -0.75, "F3": -0.75, "F4": -0.73, "F5": -0.73, "N6": -1.12, "N10": -1.12}, "homo_lumo_gap_eV": {"r²SCAN+rVV10": 7.5, "HSE06-D3(BJ)": 8.15}, "positions_Å": "Hf1 7.37 8.30 8.68; F2 9.00 9.23 9.21; F3 6.37 7.60 7.16; F4 7.42 6.77 9.83; F5 6.03 9.39 9.53; N6 9.07 7.08 7.47; H7 8.79 6.82 6.53; H8 9.18 6.23 8.00; H9 9.97 7.54 7.44; N10 7.43 10.15 7.12; H11 6.70 10.77 7.44; H12 7.22 9.90 6.17; H13 8.30 10.67 7.14"}, {"state": "HfF₄", "formula": "HfF₄", "bonded_neighbours_Å": {"Hf1": "F5 1.89, F2 1.89, F4 1.89, F3 1.89"}, "bader_charges_e": {"Hf1": 2.78, "F5": -0.69}}]}, "run_times": ["r²SCAN+rVV10 relaxation in our DFT code, with the learned potential PET-MAD choosing the steps, 20 runs (92 to 105 atoms): 44 to 158 s each on 16 vCPUs (AMD EPYC, AMD EPYC 9755, Intel Xeon).", "r²SCAN+rVV10 single point in our DFT code, with a search for lower electronic states, 20 runs (92 to 105 atoms): 86 to 259 s each on 16 vCPUs (AMD EPYC, AMD EPYC 9755, Intel Xeon).", "search for low forms with the learned potential PET-MAD and D3(BJ), 6 runs (92 to 105 atoms): 970 to 3,118 s each on 16 vCPUs (AMD EPYC, Intel Xeon).", "search for low forms with the learned potential PET-MAD and D3(BJ), 2 runs (92 to 97 atoms): 1,340 to 1,864 s each on 32 vCPUs (AMD EPYC, Intel Xeon).", "rev-vdW-DF2 single point in our DFT code, with a search for lower electronic states, 5 runs (92 to 105 atoms): 72 to 168 s each on 16 vCPUs (AMD EPYC, AMD EPYC 9755, Intel Xeon, Intel Xeon 6975P-C).", "RPBE single point in our DFT code, with a search for lower electronic states, 5 runs (92 to 105 atoms): 41 to 135 s each on 16 vCPUs (AMD EPYC, AMD EPYC 9755, Intel Xeon, Intel Xeon 6975P-C).", "HSE06-D3(BJ) single point in our DFT code, with a search for lower electronic states (97 atoms): 20 s on one H100.", "ωB97M-V single point in our DFT code, with a search for lower electronic states (97 atoms): 52 s on one H100.", "HSE06-D3(BJ) single point in our DFT code, with a search for lower electronic states, 2 runs (92 to 101 atoms): 20 to 21 s each on one H200.", "ωB97M-V single point in our DFT code, with a search for lower electronic states, 2 runs (92 to 101 atoms): 46 to 52 s each on one H200.", "HSE06-D3(BJ) single point in our DFT code, with a search for lower electronic states, 2 runs (92 to 105 atoms): 822 to 1,143 s each on 16 vCPUs (AMD EPYC 9755, Intel Xeon).", "ωB97M-V single point in our DFT code, with a search for lower electronic states, 2 runs (92 to 105 atoms): 2,588 to 2,701 s each on 16 vCPUs (AMD EPYC).", "search for a molecule's low forms with the learned potential OrbMol-v2, 3 runs (5 to 13 atoms): 16 to 19 s each on 8 vCPUs (AMD EPYC, Intel Xeon).", "r²SCAN+rVV10 relaxation of a molecule in our DFT code, with the learned potential OrbMol-v2 choosing the steps, 3 runs (4 to 13 atoms): 15 to 47 s each on 16 vCPUs (AMD EPYC).", "r²SCAN+rVV10 single point of a molecule in our DFT code, with a search for lower electronic states, 3 runs (4 to 13 atoms): 36 to 57 s each on 8 vCPUs (AMD EPYC).", "rev-vdW-DF2 single point of a molecule in our DFT code, with a search for lower electronic states, 3 runs (4 to 13 atoms): 22 to 82 s each on 8 vCPUs (AMD EPYC).", "RPBE single point of a molecule in our DFT code, with a search for lower electronic states, 3 runs (4 to 13 atoms): 11 to 29 s each on 8 vCPUs (AMD EPYC, Intel Xeon).", "HSE06-D3(BJ) single point of a molecule in our DFT code, with a search for lower electronic states (4 atoms): 23 s on 8 vCPUs (AMD EPYC).", "ωB97M-V single point of a molecule in our DFT code, with a search for lower electronic states (4 atoms): 68 s on 8 vCPUs (AMD EPYC).", "HSE06-D3(BJ) single point of a molecule in our DFT code, with a search for lower electronic states, 2 runs (5 to 13 atoms): 9 to 11 s each on one H200.", "ωB97M-V single point of a molecule in our DFT code, with a search for lower electronic states (13 atoms): 24 s on one H200.", "ωB97M-V single point of a molecule in our DFT code, with a search for lower electronic states (5 atoms): 17 s on one H100."]}